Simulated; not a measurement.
{"formula": "Cu3PO4", "space_group": "P-43m", "property": "Seebeck coefficient against doping and temperature", "of": {"carriers": "holes"}, "method": {"name": "Boltzmann equation at a constant relaxation time, on HSE06's bands with spin–orbit coupling, as our own script fitted them to its levels and r²SCAN's", "program": "The DFT code and BoltzTraP2 26.3.1", "known_error": "In our tests on five undoped semimetals at 300 K, it had the wrong sign in two, and missed the measured coefficients by 8 to 79 μV/K, while it gave another, Fe₂VAl, a false gap of about 1 eV. In later tests with the DFT code on ScAs and WSi₂, whose bands overlap by over 1 eV, it had the right signs, and missed their small coefficients by up to 7 μV/K. Our only test on a doped crystal whose bands overlap by over 0.1 eV in r²SCAN was Cu₃SbSe₄, which is really a semiconductor, and there it missed measured coefficients by up to 370 μV/K."}, "notes": ["BoltzTraP2 interpolated the bands from 62 k-points that symmetry leaves distinct, and misses further points near the edges by about 1 meV.", "Each mass is that of one parabolic band with as many holes and the same conductivity or Seebeck coefficient. Those are of the holes alone, and count the undoped crystal's own among them.", "While one sign of carrier conducts, the coefficient depends on how the relaxation time changes with energy, and not on its length. The second set of values has scattering in proportion to the density of states, which in doped crystals missed measurements by more, nearly always falling short, and sometimes had the wrong sign.", "Doping only moves the Fermi level in the static crystal's bands, which is crude at 10²¹ per cm³. Phonon drag and polarons are left out, and whether the crystal can be so doped or so heated isn't calculated.", "The remaining notes are on the crystal's structure and ground state.", "r²SCAN binds monovalent Cu in oxides too weakly against divalent Cu and the metal, by about 0.1 eV for each Cu atom in our test against measurement. So it makes Cu₂O unstable against CuO and Cu, though the real one is stable.", "r²SCAN puts Cu's and Ag's filled d levels too high, so such a compound's gap is typically 0.8 to 1.5 eV too narrow, and can close."], "caution": "Some of these results are doubtful; see the notes after them.", "values": {"net_doping_per_cm3": [1e+18, 1e+19, 1e+20, 1e+21], "seebeck_coefficient_microvolt_per_K": {"300 K": [674, 476, 281, 111], "600 K": [761, 563, 366, 177], "900 K": [645, 605, 409, 214]}, "seebeck_coefficient_with_scattering_by_density_of_states_microvolt_per_K": {"300 K": [623, 425, 232, 73], "600 K": [708, 510, 313, 128], "900 K": [-429, 508, 358, 165]}, "conductivity_over_relaxation_time_1e18_per_ohm_m_s": {"300 K": [0.014, 0.14, 1.4, 13], "600 K": [0.012, 0.12, 1.2, 12], "900 K": [0.012, 0.11, 1.1, 10]}, "undoped_seebeck_coefficient_microvolt_per_K": {"600 K": -628, "900 K": -446}, "undoped_seebeck_coefficient_with_scattering_by_density_of_states_microvolt_per_K": {"600 K": -964, "900 K": -648}, "undoped_conductivity_over_relaxation_time_1e18_per_ohm_m_s": {"600 K": 0.00013, "900 K": 0.0097}, "undoped_carriers_of_each_sign_per_cm3": {"600 K": 1800000000000000.0, "900 K": 1.4e+17}, "fermi_level_below_the_valence_band_top_eV": {"300 K": [-0.14, -0.08, -0.02, 0.08], "600 K": [-0.33, -0.21, -0.09, 0.05], "900 K": [-0.55, -0.38, -0.2, 0.0]}, "conductivity_mass_in_electron_masses": {"300 K": [2.1, 2.1, 2.1, 2.2], "600 K": [2.3, 2.3, 2.3, 2.4], "900 K": [2.7, 2.7, 2.7, 2.8]}, "seebeck_mass_in_electron_masses": {"300 K": [4.1, 4.1, 4.1, 4.1], "600 K": [4.0, 4.0, 4.0, 3.9], "900 K": [3.7, 3.7, 3.7, 3.6]}, "highest_power_factor_over_relaxation_time_1e10_W_per_m_K2_s": {"300 K": 16, "600 K": 37, "900 K": 46}, "doping_at_that_power_factor_per_cm3": {"300 K": 7e+20, "600 K": 1e+21, "900 K": 1e+21}, "seebeck_coefficient_at_that_power_factor_microvolt_per_K": {"300 K": 138, "600 K": 177, "900 K": 214}, "gap_of_these_bands_eV": 1.15}, "structure": {"cell": {"a": 4.471}, "sites": [["Cu", "3c", 0, 0.5, 0.5], ["P", "1a", 0, 0, 0], ["O", "4e", 0.1997, 0.1997, 0.1997]], "relaxed_in": "r²SCAN", "starting_structure": "a calculated one from the Open Quantum Materials Database"}, "ground_state": {"method": "r²SCAN", "program": "dft", "energy_above_hull_meV_per_atom": 172, "magnetic_order": "none"}, "notes_on_the_results": {"notes": ["The bands are r²SCAN's, corrected by a fit to HSE06's own levels at 46 k-points. Near the edges the fit misses a point that is left out of it by about 1 meV, on average.", "The bands have a gap of 1.15 eV, against an overlap of 0.39 eV in r²SCAN with spin–orbit coupling.", "Within 0.3 eV of their top, the valence bands have maxima at M (3 valleys). Valleys with a barrier of under 15 meV between them count as one.", "If the real crystal has a gap, even HSE06 may leave it too narrow or closed, since the structure was relaxed without one, which can move the bonds that set it.", "The undoped crystal's own electrons and holes change the coefficient by 10 μV/K or more up to 10¹⁸ per cm³ at 900 K, and the second set's often at heavier doping and lower temperature too. Those values hang on the gap, and on giving electrons and holes the same relaxation time.", "The undoped values hang on the gap, and the coefficient above all on the assumption that electrons and holes have the same relaxation time. At 600 K they hold only for a perfect crystal, since a real one's defects can outnumber so few carriers. At 600 K the coefficient can be tens of μV/K off, since the sums count no state over 18 kT from the Fermi level. At 300 K the gap is too wide for the sums to give them.", "The highest power factor is sought among the dopings of 10¹⁷ to 10²¹ per cm³ that give the coefficient the carriers' own sign, and leave the Fermi level within 0.5 eV of the gap. At 600 and 900 K it is still rising at one of those limits."]}, "run_times": {"this_property": ["r²SCAN+SOC single point with band energies, 5 runs (8 atoms, 9×9×9 k-mesh): from 7 s (bands at 8 k-points) to 17 s (bands at 111 k-points) on 16 vCPUs, summing to 63 s.", "Gaussian-process model of a hybrid's correction to the bands, 3 runs: 2 s each on 4 vCPUs (Intel Xeon), summing to 6 s.", "HSE06+SOC single point with band energies, 2 runs (8 atoms, 54 k-points, light settings): 37 s (bands at 17 k-points) and 48 s (bands at 21 k-points) on 16 vCPUs (AMD EPYC).", "BoltzTraP2, band interpolation and Boltzmann transport (8 atoms, 16 bands, 62 irreducible k-points): 12 s on 4 vCPUs (Intel Xeon).", "BoltzTraP2, band interpolation and search for valleys (8 atoms, 16 bands, 62 irreducible k-points): 2 s on 4 vCPUs (Intel Xeon).", "Together these used 41 vCPU-minutes."]}}